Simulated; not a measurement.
{"formula": "Ti2Se3", "space_group": "C2/m", "property": "magnetic ground state among collinear orders", "method": {"name": "r²SCAN", "program": "dft", "known_error": "On metals with no moment on V to Ni or in an f shell in our tests, it told rightly whether a magnet has a net moment or is an antiferromagnet in 4 of 7, gave moments to 7 of 18 that have no magnetic order, and made weak magnets' moments several times too large. Its competing phases and elements may have used any of our builds. Put on one zero, their energies agreed within 0.13 meV per atom in nine of ten, but about one magnetic run in fifty ended in another state."}, "notes": ["The moments are spins alone, and a site's is that within a sphere whose radius is about 0.4 of its atom's shortest bond.", "A label such as Ti1 counts that element's sites, in the structure's order.", "Without a U, r²SCAN can turn an insulating sulfide or selenide with moments into a metal, as r²SCAN did GaV₄S₈ in our tests, though most such metals had no gap in HSE06 either.", "r²SCAN can give a metal moments that are too large, or that the real one lacks, and can choose the wrong order."], "caution": "Some of these results are doubtful; see the notes after them.", "structure": {"cell": {"a": 6.271, "b": 10.864, "c": 6.389, "beta": 108.52}, "sites": [["Ti", "2a", 0, 0, 0], ["Ti", "2d", 0, 0.5, 0.5], ["Ti", "4g", 0, 0.3235, 0], ["Se", "4i", 0.2557, 0, 0.758], ["Se", "8j", 0.2491, 0.1676, 0.257]], "relaxed_in": "r²SCAN", "starting_structure": "a calculated one from the Open Quantum Materials Database"}, "values": {"magnetic_order": "antiferromagnetic", "kind_of_order_is_decided_in_this_method": false, "net_moment_μB_per_formula_unit": 0.0, "site_moments_μB": {"Ti1": [0.55, -0.55], "Ti2": [0.71, -0.71], "Ti3": [0.47, -0.47]}, "list_of_orders": [{"order": "spins opposed in none of the Ti1–Ti3 pairs at 3.55 Å, none of the Ti3–Ti3 pairs at 3.56 Å, all of the Ti1–Ti2 pairs at 3.68 Å, all of the Ti2–Ti3 pairs at 5.11 Å and all of the Ti1–Ti2 pairs at 5.15 Å", "energy_meV_per_magnetic_atom": -12.0}, {"order": "spins opposed in none of the Ti1–Ti3 pairs at 3.55 Å, none of the Ti3–Ti3 pairs at 3.56 Å, half of the Ti1–Ti2 pairs at 3.68 Å, half of the Ti2–Ti3 pairs at 5.11 Å and half of the Ti1–Ti2 pairs at 5.15 Å", "energy_meV_per_magnetic_atom": -9.7}, {"order": "the ground state's order (spins opposed in none of the Ti1–Ti3 pairs at 3.55 Å, half of the Ti3–Ti3 pairs at 3.56 Å, all of the Ti1–Ti2 pairs at 3.68 Å, all of the Ti2–Ti3 pairs at 5.11 Å and none of the Ti1–Ti2 pairs at 5.15 Å)", "energy_meV_per_magnetic_atom": -9.2}, {"order": "parallel spins", "energy_meV_per_magnetic_atom": 0}]}, "ground_state": {"method": "r²SCAN", "program": "dft", "energy_above_hull_meV_per_atom": 35}, "notes_on_the_results": {"notes": ["By their coarse meshes of k-points, the list's energies can be several meV off.", "The crystal lies 35 meV per atom above another structure of this formula, one from OQMD in space group P2_1/m.", "The magnetic order is undecided, since the lowest states are too close to rank with confidence. One of them has a net moment of 0.5 μB per formula unit, and the values are for another. Spins are opposed in half of the Ti3–Ti3 pairs at 3.52 Å and in half of the Ti1–Ti3 pairs at 3.68 Å. The spins form (111) layers 1.2 Å apart, three up and three down. The pairs that Se bridges at over 140° are Ti–Se–Ti at 5.10 Å (177°), all opposed; and Ti–Se–Ti at 5.14 Å (178°), all parallel.", "This is the lowest state found from 19 collinear starts. The list's distances and energies, per Ti, are from rougher runs with fewer k-points, on the structure relaxed from parallel spins. With the two compared states relaxed and with the full k-points, this state lies 1.9 meV per Ti below the state that parallel spins led to. The order that is lowest in the list ends 1.9 meV per Ti above this one. The list leaves out further states, from −7.1 up.", "In its magnetic order, a distortion strains the crystal by up to 0.5% and shifts atoms by up to 0.08 Å, which is averaged out in the structure that is given. Before that averaging, Ti3 has 6 Se at 2.51 to 2.65 Å."]}}